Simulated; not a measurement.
{"formula": "Tl2(OH)Cl", "space_group": "P2_1/m", "property": "band gap", "method": {"name": "HSE06, without phonons or spin–orbit coupling, but for the values that name the coupling", "program": "dft", "known_error": "In our tests on ten halides of Tl or Pb, HSE06 without spin–orbit coupling missed the measured gap by 0.3 eV on average, either way."}, "notes": ["HSE06's band edges were sought on its k-mesh, at points where the ground state's bands lie at or near their edges, and where its own levels pointed to a narrower gap. So a place that symmetry doesn't fix is usually taken from those bands, and is only rough.", "The change that spin–orbit coupling makes to the gap is from HSE06 made self-consistent with it.", "In our tests on five halides of Tl or Pb, HSE06's gap with the coupling was 0.4 to 1.0 eV narrower than the measured one.", "Coordinates of k are in the reciprocal axes of the conventional cell."], "structure": {"cell": {"a": 6.538, "b": 3.98, "c": 8.476, "beta": 110.37}, "sites": [["Tl", "2e", 0.2125, 0.25, 0.3602], ["Tl", "2e", 0.7156, 0.25, 0.966], ["O", "2e", 0.0612, 0.25, 0.8721], ["H", "2e", 0.1255, 0.25, 0.7846], ["Cl", "2e", 0.7452, 0.25, 0.3585]], "relaxed_in": "r²SCAN+rVV10", "starting_structure": "a calculated one, made by putting other elements into a structure from the Materials Project or the Crystallography Open Database and relaxing it with the learned potential PET-OMat"}, "values": {"band_gap_eV": 2.72, "gap_type": "indirect", "valence_top_at": "near k = (0.48, 0, −0.2)", "conduction_bottom_at": "near k = (0.5, 0.45, −0.5)", "least_direct_gap_eV": 2.94, "least_direct_gap_at": "near k = (0.5, 0.45, −0.5)", "band_gap_with_spin_orbit_eV": 2.57, "least_direct_gap_with_spin_orbit_eV": 2.8}, "ground_state": {"method": "r²SCAN+rVV10", "program": "dft", "energy_above_hull_meV_per_atom": 16, "band_gap_eV": 2.3, "band_gap_with_spin_orbit_eV": 2.14, "magnetic_order": "none"}, "run_times": {"this_property": ["HSE06 single point with band energies, 2 runs (10 atoms): 11 s (30 k-points, bands at 2 k-points) and 25 s (50 k-points, bands at 10 k-points) on 16 vCPUs (Intel Xeon).", "HSE06+SOC single point with band energies (10 atoms, 30 k-points, bands at 2 k-points): 49 s on 16 vCPUs (Intel Xeon).", "Together these used 23 vCPU-minutes."]}}